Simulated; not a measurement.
{"formula": "Fr2EuP2O7", "space_group": "C2/c", "property": "magnetic ordering temperature, exchange couplings and magnons", "method": {"name": "r²SCAN+U (U = 5.4 eV on Eu) linear response, with a classical Monte Carlo", "program": "The DFT code and UppASD 6.0.2", "known_error": "It gave 0.5 to 2.9 times the measured one, and came within a quarter for none."}, "notes": ["These values belong to the calculated collinear order, which may well not be the real one, and another order would have others.", "The spins are turned slightly, with all the electrons free to relax, and the energy is mapped on E = −Σ J e·e over pairs of unit vectors, so a positive J favours parallel spins.", "The Curie–Weiss temperature is much rougher than an ordering temperature, and can have the wrong sign where couplings compete.", "A coupling's neighbours are the number of such pairs that an atom of its first site has, on average.", "With the same couplings, quantum spins S would have mean-field and Curie–Weiss temperatures (S + 1)/S times as large as these classical ones.", "The model leaves out the spins' dipolar energy, which matters where they order at a few kelvin.", "With a U the couplings and magnons may still be too strong. Classical spins order too low, which can hide that in the temperature.", "The values leave out spin–orbit coupling.", "The remaining notes are on the crystal's structure and ground state.", "Nearly all the compounds of Fr from which the hull is built are copies of like elements' compounds, so a missing competing phase is likelier than usual.", "r²SCAN can make the volume of a compound of divalent Eu 5% too small.", "r²SCAN puts europium's filled 4f states too high, so the real gap may be much wider than r²SCAN's.", "The ground state's two gaps alone don't show whether spin–orbit coupling has inverted the bands.", "With spin–orbit coupling a gap in r²SCAN is usually too narrow, unless the bands are inverted, so it needn't be nearer the real one than the gap without.", "r²SCAN can choose the wrong magnetic order, or give one to a crystal that really has none."], "caution": "The crystal's structure or ground state is in some doubt; see the notes after the results.", "values": {"curie_temperature_K": 0.3, "mean_field_temperature_K": 0.45, "curie_weiss_temperature_K": 0.45, "model_keeps_the_order": true, "magnon_bandwidth_meV": 0.05, "spin_wave_stiffness_meV_Å2": 0.15, "exchange_stiffness_pJ_per_m": 0.0, "mean_spins_with_what_they_induce_μB": {"Eu": 7.0}, "chief_couplings": [{"pair": "Eu–Eu", "distance_Å": 6.18, "neighbours": 6, "J_meV": 0.02}]}, "structure": {"cell": {"a": 10.71, "b": 6.169, "c": 13.505, "beta": 106.21}, "sites": [["Fr", "8f", 0.1415, 0.23, 0.6665], ["Eu", "4c", 0.25, 0.25, 0], ["P", "8f", 0.0381, 0.2646, 0.3691], ["O", "4e", 0, 0.1796, 0.25], ["O", "8f", 0.091, 0.2832, 0.1046], ["O", "8f", 0.1084, 0.4806, 0.374], ["O", "8f", 0.1235, 0.0806, 0.4252]], "relaxed_in": "r²SCAN", "starting_structure": "a guess, made by putting other elements into another crystal's structure, with its cell estimated from like compounds, by learned potentials and a fit to DFT's volumes"}, "ground_state": {"method": "r²SCAN", "program": "dft", "energy_above_hull_meV_per_atom": 0, "magnetic_order": "ferromagnetic", "kind_of_order_is_decided_in_this_method": false}, "notes_on_the_results": {"notes": ["Europium's couplings are weak, so they can be sensitive to the PAW data, to the U, and to the orbitals on which that acts, which here are orthogonalised pseudo-atomic ones.", "In this calculation it is an insulator.", "All of one atom's couplings add up to: Eu +0.12 meV. The model fades them out between 7 and 14 Å, and each sum is of the faded ones, though the chief couplings are given whole.", "In the model this order is stable against every small turn, so no spiral, canting or other order lies lower.", "The magnons are from linear spin-wave theory without anisotropy. Their stiffness is the geometric mean of three principal values that run from 0.04 to 0.33 meV Å².", "The response is on a k-mesh of 50 points, with a smearing of 0.05 eV.", "The remaining notes are on the crystal's structure and ground state.", "Going by its formulas, the lowest mixture of competing phases holds more trivalent Eu than the crystal does. r²SCAN binds that ion too weakly, and so puts the crystal too low against that mixture.", "The magnetic order is undecided, since the lowest states are too close to rank with confidence.", "The gap depends on the order: in r²SCAN and on the same k-points, another state, with opposed spins and no net moment, has a gap that is 0.07 eV wider."]}, "run_times": {"this_property": ["r²SCAN+U single point (24 atoms, 36 k-points, spin-polarised, light settings): 30 s on 16 vCPUs (Intel Xeon).", "r²SCAN+U single point with exchange couplings (24 atoms, 50 k-points, spin-polarised): 3.6 min on 8 vCPUs (Intel Xeon).", "UppASD, classical Heisenberg Monte Carlo temperature scan with the model's ground state and spin waves (2 spins and 48 couplings per cell, supercells of some thousands of spins): 1.7 min on 2 vCPUs (Intel Xeon).", "Together these used 40 vCPU-minutes."]}}